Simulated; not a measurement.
{"formula": "Cs2CeUSe6", "space_group": "Fm-3m", "property": "spin–orbit splittings at the band edges", "method": {"name": "r²SCAN with spin–orbit coupling", "program": "dft", "known_error": "In our tests on 11 semiconductors with no atom heavier than tellurium, r²SCAN's split-off energies were typically 5% under the measured ones (in Carrier and Wei, arXiv:cond-mat/0403409), while its gaps are usually too narrow, and its spin splittings have had only one test against measurement (Sakano et al., arXiv:1205.3005)."}, "notes": ["The bands, and so the gap, were made self-consistent with spin–orbit coupling, with no atom moved.", "The crystal has an inversion, which with time reversal keeps every level twofold, so no band's spins are split.", "The remaining notes are on the crystal's structure and ground state.", "r²SCAN leaves the 4f electron of trivalent Ce at the Fermi level, which can make an insulator a metal. A partly filled 4f shell has several states in r²SCAN, and a calculation can end in one that is up to 0.1 eV per atom above the lowest.", "The ground state's two gaps alone don't show whether spin–orbit coupling has inverted the bands.", "With spin–orbit coupling a gap in r²SCAN+rVV10 is usually too narrow, unless the bands are inverted, so it needn't be nearer the real one than the gap without."], "caution": "Some of these results are doubtful; see the notes after them.", "values": {"r²SCAN_gap_without_the_coupling_eV": 0.39, "r²SCAN_gap_with_the_coupling_eV": 0.11, "valence_top_at": "Γ", "conduction_bottom_at": "Γ", "valence_split_off_energy_eV": 0.21, "valence_spin_splitting_meV": 0, "valence_spin_splitting_coefficient_α_eV_Å": 0, "conduction_spin_splitting_meV": 0, "conduction_spin_splitting_coefficient_α_eV_Å": 0}, "structure": {"cell": {"a": 10.968}, "sites": [["Cs", "8c", 0.25, 0.25, 0.25], ["Ce", "4a", 0, 0, 0], ["U", "4b", 0.5, 0.5, 0.5], ["Se", "24e", 0.2568, 0, 0]], "relaxed_in": "r²SCAN+rVV10", "starting_structure": "a calculated one from the Alexandria database"}, "ground_state": {"method": "r²SCAN+rVV10", "program": "dft", "energy_above_hull_meV_per_atom": 66, "magnetic_order": "none"}, "notes_on_the_results": {"notes": ["In so narrow a gap the coupling may have inverted the bands, which this calculation doesn't check.", "Without the coupling, the valence edge at Γ is a threefold level. With it, the edge there is fourfold, counting spins, and a twofold level lies 211 meV lower, which is the split-off energy.", "Without the coupling, the conduction edge isn't a threefold level that lies clear of the other bands, so it gets no split-off energy.", "The remaining notes are on the crystal's structure and ground state.", "In r²SCAN+rVV10, a gap as narrow as this crystal's is often half the real one, or less.", "Its Ce comes out tetravalent, with no moment, which is doubtful in a compound without N, O, F or Cl: in our tests Ce was trivalent in all 30 such compounds that had a gap and a measured structure, though most of their formulas ask for that. So the real crystal, if it exists, may have moments on Ce, and then a narrower gap or none, whatever the method's usual error."]}, "run_times": {"this_property": ["r²SCAN single point, 2 runs (10 atoms): 15 s (3×3×3 k-mesh) and 17 s (5×5×5 k-mesh) on 4 vCPUs (Intel Xeon).", "r²SCAN single point with band energies, 3 runs (10 atoms, 4×4×4 k-mesh): from 14 s (bands at 2 k-points) to 39 s (bands at 32 k-points) on 4 vCPUs (Intel Xeon), summing to 71 s.", "r²SCAN+SOC single point with band energies (10 atoms, 4×4×4 k-mesh, with a search for the band edges over many further k-points): 14 s on 16 vCPUs (Intel Xeon).", "Together these used 11 vCPU-minutes."]}}